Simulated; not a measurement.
{"formula": "BaGeTe3", "space_group": "C2/m", "property": "band gap under pressure", "method": {"name": "r²SCAN+rVV10, from cells of slightly less and more volume with the shape and atoms relaxed, at 0 K", "program": "dft", "known_error": "In our tests of r²SCAN on nine mostly stiff crystals without moments, the gap's dE/d ln V was on average 1.0 eV from the measured one and its dE/dP 7 meV per GPa, though a soft crystal's error per GPa can be many times that."}, "notes": ["The slopes leave out spin–orbit coupling, which can change them.", "The remaining notes are on the crystal's structure and ground state.", "Without spin–orbit coupling, a narrow gap in r²SCAN+rVV10 of a compound of Sb, Te, Hg or Tl can be too wide as well as too narrow.", "With spin–orbit coupling a gap in r²SCAN+rVV10 is usually too narrow, so it needn't be nearer the real one than the gap without."], "caution": "Some of these results are doubtful; see the notes after them.", "values": {"gap_slope_with_pressure_meV_per_GPa": -163, "gap_slope_with_log_volume_eV": 3.78, "least_direct_gap_slope_with_log_volume_eV": null, "hydrostatic_bulk_modulus_GPa": 23.2}, "structure": {"cell": {"a": 12.859, "b": 10.406, "c": 5.399, "beta": 92.04}, "sites": [["Ba", "4i", 0.1939, 0, 0.7737], ["Ge", "4g", 0, 0.3317, 0], ["Te", "4i", 0.3915, 0, 0.249], ["Te", "8j", 0.1363, 0.2125, 0.2672]], "relaxed_in": "r²SCAN+rVV10", "starting_structure": "a calculated one from the Alexandria database"}, "ground_state": {"method": "r²SCAN+rVV10", "program": "dft", "energy_above_hull_meV_per_atom": 98, "band_gap_eV": 0.63, "band_gap_with_spin_orbit_eV": 0.49, "magnetic_order": "none"}, "notes_on_the_results": {"notes": ["With 2% less and more volume (steps of 0.02 in ln V), and the shape and atoms relaxed, the pressure changes by +0.49 and −0.44 GPa, which is a bulk modulus of 23.2 GPa. Each 1% of volume changes a by 0.66%, b by 0.17% and c by 0.18%, and the angles too.", "The r²SCAN+rVV10 gap changes by −79 meV when squeezed and by +72 meV when stretched, so dE/d ln V is 3.78 eV and dE/dP is −163.0 meV per GPa.", "The least direct gap changes by −78 meV when squeezed and by +60 meV when stretched. Those make no single slope. The squeezed side alone gives a dE/d ln V of 3.89 eV and the stretched side 3.01, and neither counts as a result."]}, "run_times": {"this_property": ["r²SCAN+rVV10 relaxation in a fixed cell, 9 runs (10 atoms, 120 k-points): from 9 s (3 steps) to 26 s (5 steps) on 16 vCPUs, summing to 2.7 min.", "r²SCAN+rVV10 single point with band energies, 3 runs (10 atoms, bands at 49 k-points): from 6 s (72 k-points) to 12 s (75 k-points) on 16 vCPUs, summing to 29 s.", "Together these used 51 vCPU-minutes."]}}